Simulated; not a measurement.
{"formula": "La3ZnAlS7", "space_group": "P6_3", "property": "lattice thermal conductivity", "of": {"temperature_K": 600}, "method": {"name": "the phonons' Boltzmann equation with three-phonon, four-phonon and isotope scattering, and wave-like tunnelling between branches, on forces from r²SCAN", "program": "The DFT code, phono3py 4.13 and FourPhonon 1.3, with our own scripts for the force constants", "known_error": "In our test of r²SCAN near 300 K on 7 crystals with such strongly damped phonons, it was typically a factor of 1.4 from the measured value, and mostly too low."}, "notes": ["The crystal is taken as perfectly ordered, and any mixing of its elements on one kind of site, as in a solid solution, would usually lower the conductivity, and greatly if their masses differ widely.", "The conductivity is a mean over directions, for the perfect lattice as it is at 0 K, whether or not that survives to this temperature.", "The force constants were fitted to the forces in 58 randomly displaced supercells, with Born charges found by perturbation theory with r²SCAN.", "The strongest bonds set the cubic forces' share, which says little of a loosely held atom.", "The carriers' medians are weighted by the heat that each mode carries, and that of the free path needn't be the product of the other two. These medians follow whichever modes still carry the heat, so more scattering can raise them.", "Branches are counted from the lowest at each wavevector.", "The phonons' mesh has 225 wavevectors, and a listed mode's share of the heat is that of all its equivalent wavevectors together. The modes nearest Γ also stand for the longer waves that the mesh misses, so their shares, and those of the lowest frequencies, depend on the mesh.", "Tunnelling between branches is in the conductivity, and is left out of the shares of the heat and of the medians.", "An element's sites are numbered in the order in which the structure lists them.", "Wavevectors q are in the reciprocal axes of the conventional cell.", "The remaining notes are on the crystal's structure and ground state.", "A crystal with this formula and space group has been made, but this one began from another, predicted structure, and needn't have the same arrangement of atoms.", "The gap in r²SCAN is typically 20 to 30% too narrow, by our tests."], "caution": "Some of these results are doubtful; see the notes after them.", "structure": {"cell": {"a": 10.273, "c": 6.124}, "sites": [["La", "6c", 0.1381, 0.3753, 0], ["Zn", "2a", 0, 0, 0.0659], ["Al", "2b", "1/3", "2/3", 0.419], ["S", "2b", "1/3", "2/3", 0.7825], ["S", "6c", 0.0931, 0.2487, 0.5348], ["S", "6c", 0.1036, 0.5829, 0.2726]], "relaxed_in": "r²SCAN", "starting_structure": "a calculated one from the Alexandria database"}, "values": {"conductivity_W_per_m_K": 1.0, "conductivity_by_axis_W_per_m_K": {"a": 0.88, "b": 0.88, "c": 1.2}, "isotopically_pure_conductivity_W_per_m_K": 1.0, "conductivity_in_100_nm_grains_W_per_m_K": 0.84, "conductivity_by_axis_within_one_100_nm_grain_W_per_m_K": {"a": 0.75, "b": 0.75, "c": 1.0}, "frequency_below_which_heat_is_carried_in_100_nm_grains_cm-1": {"50%": 40, "90%": 112}, "percent_of_heat_by_the_lowest_three_branches_in_100_nm_grains": 66, "lattice_thermal_diffusivity_mm2_per_s": 0.58, "isochoric_heat_capacity_MJ_per_m3_K": 1.73, "heat_carriers": {"median_free_path_nm": 16, "median_speed_km_per_s": 2.3, "median_lifetime_ps": 7.0, "percent_of_heat_capacity_that_carries_half_the_heat": 0.52}, "frequency_below_which_heat_is_carried_cm-1": {"50%": 36, "90%": 99}, "percent_of_heat_by_frequency_cm-1": {"0 to 20": 7, "20 to 40": 52, "40 to 60": 17, "60 to 80": 10, "80 to 100": 5, "100 to 120": 3, "120 to 140": 2, "140 to 160": 1, "over 160": 5}, "percent_of_heat_by_branch": {"1": 26, "2": 31, "3": 16, "4": 3, "5": 2, "6": 1, "7 to 72": 21}, "modes_that_carry_the_most_heat": [{"branch": 2, "at": "q = (1/5, 0, 0)", "equivalent_wavevectors": 6, "frequency_cm-1": 22, "speed_km_per_s": 2.7, "lifetime_ps": 20, "percent_of_heat": 7.6}, {"branch": 2, "at": "q = (1/5, 0, 1/9)", "equivalent_wavevectors": 12, "frequency_cm-1": 27, "speed_km_per_s": 2.6, "lifetime_ps": 13, "percent_of_heat": 7.4}, {"branch": 1, "at": "q = (1/5, 0, 0)", "equivalent_wavevectors": 6, "frequency_cm-1": 20, "speed_km_per_s": 2.6, "lifetime_ps": 17, "percent_of_heat": 6.1}, {"branch": 3, "at": "q = (1/5, 0, 0)", "equivalent_wavevectors": 6, "frequency_cm-1": 36, "speed_km_per_s": 4.0, "lifetime_ps": 7.4, "percent_of_heat": 6.0}, {"branch": 1, "at": "q = (1/5, 0, 1/9)", "equivalent_wavevectors": 12, "frequency_cm-1": 21, "speed_km_per_s": 2.1, "lifetime_ps": 13, "percent_of_heat": 4.9}, {"branch": 3, "at": "q = (1/5, 0, 1/9)", "equivalent_wavevectors": 12, "frequency_cm-1": 45, "speed_km_per_s": 3.7, "lifetime_ps": 4.3, "percent_of_heat": 4.9}, {"branch": 3, "at": "q = (0, 0, 1/9)", "equivalent_wavevectors": 2, "frequency_cm-1": 25, "speed_km_per_s": 3.9, "lifetime_ps": 16, "percent_of_heat": 3.6}, {"branch": 2, "at": "q = (0, 0, 1/9)", "equivalent_wavevectors": 2, "frequency_cm-1": 17, "speed_km_per_s": 2.6, "lifetime_ps": 33, "percent_of_heat": 3.3}], "heat_capacity_weighted_anharmonic_linewidth_percent_of_frequency": 4.0, "cubic_forces_at_classical_thermal_displacements_percent_of_harmonic": 25, "four_phonon_percent_of_heat_carrying_phonons_scattering": 14, "tunnelling_percent_of_conductivity": 26}, "ground_state": {"method": "r²SCAN", "program": "dft", "energy_above_hull_meV_per_atom": 7, "magnetic_order": "none"}, "notes_on_the_results": {"notes": ["The conductivity would be 14% higher without four-phonon scattering, and unchanged in the relaxation-time approximation.", "Our own correction for the longest sound waves, which phono3py's mesh samples poorly, gives 14% of the conductivity.", "The grains' walls are taken to scatter every phonon. The conductivity in grains includes 0.26 W/(m K) of tunnelling, which was calculated again with the walls' scattering added to the modes' widths. The values by axis within one grain include tunnelling.", "Tunnelling isn't calculated again for the mean values without four-phonon scattering and with one isotope of each element, but is held at 0.26 W/(m K).", "By the fitted force constants, the lowest optical mode at Γ is 45 cm⁻¹, with 53% of its kinetic energy on Zn, 34% on La and 11% on S; and the lowest mode of the waves that double the cell, at M, is 39 cm⁻¹, with 53% of its kinetic energy on Zn, 27% on La and 19% on S (16% on S2). Under 40 cm⁻¹ the fit can be off by tens of cm⁻¹, and can hide a weak instability. A mode can be low because its atoms are heavy, so these shares needn't show which atom is held most loosely.", "At 600 K its phonons are strongly damped. Heat then also shifts their frequencies, which is left out, and can change the value by a third or more.", "A separate calculation of its harmonic spectrum, by frozen waves, found no imaginary mode at its own wavevectors."]}, "run_times": {"this_property": ["Drawing of randomly displaced supercells: 1 s on 4 vCPUs (AMD EPYC).", "r²SCAN single point, 62 runs: from 11 s (72 atoms, 3 k-points) to 78 s (120 atoms, 9 k-points) on 16 vCPUs, summing to 28 min.", "r²SCAN DFPT permittivity and Born charges with their ground state (24 atoms, 45 k-points, further k-points of its own for the field's response): 27 s on 16 vCPUs (AMD EPYC).", "phono3py and FourPhonon, phonon Boltzmann transport with three-phonon scattering and randomly sampled four-phonon processes, after a fit of force constants to given forces (24 atoms, 225 three-phonon q-points): 4.3 min on 16 vCPUs (AMD EPYC).", "Together these used 8.6 vCPU-hours."]}}